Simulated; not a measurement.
{"formula": "Sr2CoNpO6", "space_group": "P2_1/c", "property": "band gap", "method": {"name": "HSE06, without phonons or spin–orbit coupling", "program": "dft", "known_error": "We have no test on such magnets, and in our tests on four magnetic dioxides of actinides HSE06 missed the measured gap by 0.3 eV on average."}, "notes": ["The least direct gap is taken within one spin.", "Excitations within a partly filled d shell can absorb light far below this gap.", "Spin–orbit coupling, which is left out, splits a partly filled f shell, and may change this gap markedly.", "Coordinates of k are in the reciprocal axes of the conventional cell.", "The remaining notes are on the crystal's structure and ground state.", "A partly filled 5f shell has several states in r²SCAN, and a calculation can end in one that is up to 0.1 eV per atom above the lowest, with another gap and another ranking of the magnetic orders.", "The ground state's moments on neptunium are the spins alone, without the orbital moments that spin–orbit coupling brings. The real moments on neptunium, and their order, may be quite different, or they may vanish.", "r²SCAN puts the filled 5f levels of neptunium too high and the empty ones too low, so the real gap may be much wider than r²SCAN's, as it was by 1.5 to 2 eV in our tests of three dioxides.", "r²SCAN+U can choose the wrong magnetic order, or give one to a crystal that really has none."], "structure": {"cell": {"a": 5.765, "b": 5.795, "c": 9.97, "beta": 125.23}, "sites": [["Sr", "4e", 0.2423, 0.0332, 0.749], ["Co", "2a", 0, 0, 0], ["Np", "2d", 0.5, 0, 0.5], ["O", "4e", 0.1827, 0.2134, 0.465], ["O", "4e", 0.2492, 0.7178, 0.4615], ["O", "4e", 0.3221, 0.0167, 0.252]], "relaxed_in": "r²SCAN+U (U = 2.3 eV on Co)", "starting_structure": "a calculated one from the Alexandria database"}, "values": {"band_gap_eV": 3.05, "gap_type": "between opposite spins", "valence_top_at": "zone-boundary point k = (0.5, 0.5, −0.5)", "conduction_bottom_at": "zone-boundary point k = (0.5, 0, 0)", "least_direct_gap_eV": 3.36, "least_direct_gap_at": "zone-boundary point k = (0, 0.5, 0.5)", "band_gap_with_spin_orbit_eV": null, "sizes_of_the_largest_moments_within_atomic_spheres_μB": {"Co": 2.6, "Np": 1.15}}, "ground_state": {"method": "r²SCAN+U", "program": "dft", "energy_above_hull_meV_per_atom": 0, "band_gap_eV": 2.23, "band_gap_with_spin_orbit_eV": 1.95, "magnetic_order": "ferromagnetic"}, "notes_on_the_results": {"notes": ["The valence top is in the minority spin, and the conduction bottom in the other.", "HSE06 with spin–orbit coupling isn't set up here for magnets. The change that the coupling makes in r²SCAN+U would leave a gap of 2.77 eV, but what it does to this partly filled shell there needn't hold in HSE06."]}, "run_times": {"this_property": ["HSE06 single point with band energies, 2 runs (20 atoms, 36 k-points, bands at 7 k-points, spin-polarised): 13 min each on 16 vCPUs (Intel Xeon).", "PBEsol+U single point, 2 runs (20 atoms, 8 k-points, spin-polarised): 24 to 44 s each on 4 vCPUs (Intel Xeon).", "PBEsol+U search for the lowest filling of the orbitals (20 atoms, 8 k-points, spin-polarised, light settings): 9.1 min on 4 vCPUs (Intel Xeon).", "Together these used 7.5 vCPU-hours."]}}